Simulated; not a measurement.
{"material": "GaN with Li on 8.33% of the cation sites and Zr on 16.7% of the cation sites, stress-free", "wanted": "its permittivity, stiffness and piezoelectric constants", "series": ["GaN with 4 Li on cation sites and 8 X on cation sites, in a cell of 48 formula units, stress-free: the element X changes", "GaN with n Li on cation sites and 2n Zr on cation sites, in a cell of 48 formula units, stress-free: the number n changes"], "method": "Plane-wave PAW DFT in our DFT code, at 0 K, in a neutral periodic cell of 48 formula units, Ga36Zr8Li4N48, with a smooth cutoff centred at 570 eV (510 in HSE06). Structures were searched with the learned potential PET-MAD, and relaxed on the forces of r²SCAN+rVV10. The cations are in one fixed quasi-random arrangement. The cell's a and c are relaxed, and it keeps its hexagonal shape. Values in r²SCAN, PBEsol, LDA and HSE06 are each relaxed again in that functional, on its own lattice. Gaps are between the last filled and the first empty level on four k-points that include Γ, after a search for lower electronic states. Optical permittivities and Born charges are by perturbation theory, on k-points that our DFT code refines. The ions' harmonic response, the stiffness and the Berry phases are by finite differences on a shifted 2×2×2 k-mesh, and in HSE06 on those four points.", "definitions": "Permittivities are relative and at fixed strain, stiffnesses are at fixed field, and piezoelectric constants are the proper ones. All are those of one domain, with no part from moving walls, hopping defects or a change of phase. Axis 3 is c, from a cation to the anion that it bonds along c, and the tensors are averaged about it. d33f = e33/C33 and e31f = e31 − e33·C13/C33 are a clamped film's, kt² = e33²/(e33² + ε₀·ε33·C33), and the sound speed is the longitudinal one at open circuit. The effective polar frequency is that at which one vibration with all the Born charges' strength would give the ions' part of the permittivity. The shifts are means along axis 3, for a field or a strain along it, and linearity is tested only there. Coordinations are Hoppe's effective ones.", "known_errors": ["Mean errors of r²SCAN+rVV10 against measurements at room temperature, with marks that were set beforehand: undoped wurtzites' stiffness, 5% on 15 values (mark 10%); undoped wurtzites' piezoelectric constants, 17% on 6 values (mark 20%); undoped wurtzites' static permittivity, 8% on 5 values (mark 15%); d33 in wurtzite alloys other than AlScN, 57% on 4 values (mark 30%), which misses; their gain in d33, 37% on 6 changes with doping (mark 50%); wurtzites' optical permittivity, 12% on 11 values (mark 10%) and 37% on 5 changes with doping (mark 50%), which misses.", "For GaN alone, the sizes were off by these amounts: static permittivity +0 to +1% (2 values); stiffness −2 to +5% (5 values); optical permittivity +1% (1 value).", "Most alloys' measured values are films' or resonators', and laboratories differ by up to about half, so that error may not all be the method's. Strained films, GaN's piezoelectric constants and hosts other than AlN, GaN and ZnO weren't checked against measurements.", "Against denser k-meshes, in three alloys, the semilocal permittivities, stiffnesses and e33 moved by 0.2% at most, and the shears' e by under 2%.", "In 8 polar cells VASP, along our DFT code's patterns of shifts, differed on average by 12.6% in the ions' part of ε33, 1.2% in e33 and 0.3% in C33.", "In 12 nitride alloys, the standard deviation between two or three quasi-random arrangements was 0 to 8% in e33, 1 to 12% in d33f and 0 to 5% in ε33."], "phases": {"wurtzite": {"static_permittivity_33": {"r²SCAN+rVV10": 13.45, "r²SCAN": 13.42, "PBEsol": 14.31, "LDA": 14.07, "HSE06": 13.06}, "static_permittivity_11": {"r²SCAN+rVV10": 11.0, "r²SCAN": 11.06, "PBEsol": 11.66, "LDA": 11.34, "HSE06": 10.66}, "optical_permittivity_33": {"r²SCAN+rVV10": 6.0, "r²SCAN": 5.97, "PBEsol": 6.57, "LDA": 6.45, "HSE06": 5.58}, "optical_permittivity_11": {"r²SCAN+rVV10": 5.85, "r²SCAN": 5.82, "PBEsol": 6.38, "LDA": 6.28, "HSE06": 5.45}, "e33_C_per_m2": {"r²SCAN+rVV10": 1.77, "r²SCAN": 1.64, "PBEsol": 1.77, "LDA": 1.94, "HSE06": 1.68}, "e31_C_per_m2": {"r²SCAN+rVV10": -0.43, "r²SCAN": -0.4, "PBEsol": -0.42, "LDA": -0.46, "HSE06": -0.39}, "e15_C_per_m2": {"r²SCAN+rVV10": -0.31, "r²SCAN": -0.28, "PBEsol": -0.3, "LDA": -0.34, "HSE06": -0.28}, "d33_pm_per_V": {"r²SCAN+rVV10": 10.3, "r²SCAN": 9.4, "PBEsol": 11.1, "LDA": 11.8, "HSE06": 9.6}, "d31_pm_per_V": {"r²SCAN+rVV10": -3.7, "r²SCAN": -3.4, "PBEsol": -4.0, "LDA": -4.2, "HSE06": -3.4}, "d15_pm_per_V": {"r²SCAN+rVV10": -4.2, "r²SCAN": -3.7, "PBEsol": -4.3, "LDA": -4.6, "HSE06": -3.5}, "d33f_pm_per_V": {"r²SCAN+rVV10": 7.14, "r²SCAN": 6.6, "PBEsol": 7.65, "LDA": 8.01, "HSE06": 6.8}, "e31f_C_per_m2": {"r²SCAN+rVV10": -1.18, "r²SCAN": -1.07, "PBEsol": -1.18, "LDA": -1.32, "HSE06": -1.09}, "thickness_coupling_kt2_percent": {"r²SCAN+rVV10": 9.6, "r²SCAN": 8.4, "PBEsol": 9.7, "LDA": 11.1, "HSE06": 9.0}, "C33_GPa": {"r²SCAN+rVV10": 248, "r²SCAN": 248, "PBEsol": 231, "LDA": 243, "HSE06": 247}, "C11_GPa": {"r²SCAN+rVV10": 280, "r²SCAN": 278, "PBEsol": 264, "LDA": 279, "HSE06": 284}, "C12_GPa": {"r²SCAN+rVV10": 126, "r²SCAN": 122, "PBEsol": 119, "LDA": 129, "HSE06": 123}, "C13_GPa": {"r²SCAN+rVV10": 105, "r²SCAN": 101, "PBEsol": 100, "LDA": 108, "HSE06": 103}, "C44_GPa": {"r²SCAN+rVV10": 75, "r²SCAN": 76, "PBEsol": 70, "LDA": 73, "HSE06": 79}, "sound_speed_along_c_km_per_s": {"r²SCAN+rVV10": 6.94, "r²SCAN": 6.92, "PBEsol": 6.71, "LDA": 6.84, "HSE06": 6.93}, "gap_eV": {"r²SCAN+rVV10": 1.6, "r²SCAN": 1.6, "PBEsol": 1.2, "LDA": 1.31, "HSE06": 2.41}, "lattice_constants_A": {"r²SCAN+rVV10": [3.266, 5.178], "r²SCAN": [3.273, 5.194], "PBEsol": [3.268, 5.183], "LDA": [3.239, 5.133], "HSE06": [3.273, 5.185]}, "what_explains_them_in_r²SCAN+rVV10": {"c_over_a": 1.586, "mean_u": 0.3833, "least_and_most_buckling_of_a_column_A": [0.47, 0.72], "volume_per_cation_site_A3": 23.91, "density_g_per_cm3": 5.7, "by_element": {"Ga": {"coordination": 3.9, "bond_A": 1.951, "bader_charge_e": 1.65, "born_charge_11_33_e": [2.71, 2.82], "shift_against_N_pm_per_MV_per_cm": 0.27, "shift_against_N_pm_per_percent_of_strain": 0.82}, "Zr": {"coordination": 4.0, "bond_A": 2.063, "bader_charge_e": 2.3, "born_charge_11_33_e": [3.91, 4.32], "shift_against_N_pm_per_MV_per_cm": 0.52, "shift_against_N_pm_per_percent_of_strain": 2.88}, "Li": {"coordination": 3.9, "bond_A": 2.07, "bader_charge_e": 0.88, "born_charge_11_33_e": [0.94, 1.05], "shift_against_N_pm_per_MV_per_cm": 0.43, "shift_against_N_pm_per_percent_of_strain": 1.24}, "N": {"coordination": 3.9, "bond_A": 1.975, "bader_charge_e": -1.69, "born_charge_11_33_e": [-2.76, -2.92]}}, "largest_shear_stress_that_the_held_shape_leaves_GPa": 0.6, "effective_polar_frequency_11_33_per_cm": [522, 459], "ions'_part_of_the_permittivity_33": {"linear": 7.45, "between fields of ±1 MV/cm": 7.46}, "with_the_ions_clamped": {"e33_C_per_m2": -0.86, "C33_GPa": 396}, "ions'_part_of_e33_C_per_m2": {"linear": 2.63, "between strains of ±0.5%": 2.63}}}}, "changes": {"from": "GaN, stress-free", "the wurtzite phase's static permittivity along c": {"r²SCAN+rVV10": 2.91, "r²SCAN": 2.79, "PBEsol": 3.12, "LDA": 3.37, "HSE06": 2.78, "methods_agree_on_the_sign": "yes"}, "the wurtzite phase's e33, in C/m²": {"r²SCAN+rVV10": 0.98, "r²SCAN": 0.91, "PBEsol": 1.02, "LDA": 1.13, "HSE06": 0.91, "methods_agree_on_the_sign": "yes"}, "the wurtzite phase's d33 with its plane clamped, in pm/V": {"r²SCAN+rVV10": 5.18, "r²SCAN": 4.78, "PBEsol": 5.69, "LDA": 6.03, "HSE06": 4.88, "methods_agree_on_the_sign": "yes"}, "the wurtzite phase's thickness coupling kt², in %": {"r²SCAN+rVV10": 8.0, "r²SCAN": 7.0, "PBEsol": 8.2, "LDA": 9.4, "HSE06": 7.4, "methods_agree_on_the_sign": "yes"}, "the wurtzite phase's C33, in GPa": {"r²SCAN+rVV10": -156, "r²SCAN": -151, "PBEsol": -151, "LDA": -166, "HSE06": -154, "methods_agree_on_the_sign": "yes"}}, "r²SCAN+rVV10_structure_of_the_wurtzite_phase": {"cell_A": [[9.797, 0.0, 0.0], [0.0, 11.313, 0.0], [0.0, 0.0, 10.356]], "fractional_positions": {"Ga": "0.9989 0.0028 0.0037; 0.1606 0.2529 0.0003; 0.0007 0.1620 0.2538; 0.1627 0.4132 0.2468; 0.9932 0.0009 0.5019; 0.1580 0.2542 0.5089; 0.0023 0.1687 0.7501; 0.1621 0.4150 0.7485; 0.0006 0.4961 0.9953; 0.0033 0.6737 0.2513; 0.1594 0.9113 0.2531; 0.9954 0.5024 0.5049; 0.1624 0.7498 0.5119; 0.9948 0.6667 0.7454; 0.1622 0.9177 0.7422; 0.3285 0.1742 0.2562; 0.5021 0.4166 0.2537; 0.5051 0.2506 0.5072; 0.3298 0.5025 0.0163; 0.5014 0.7380 0.0087; 0.5068 0.9070 0.2542; 0.5077 0.7464 0.5029; 0.4990 0.9079 0.7415; 0.8401 0.2495 0.0007; 0.6687 0.1620 0.2591; 0.6737 0.9975 0.5048; 0.8350 0.2490 0.5059; 0.6728 0.1648 0.7438; 0.8364 0.4165 0.7513; 0.6686 0.5072 0.9999; 0.8341 0.7414 0.0092; 0.8367 0.9093 0.2535; 0.6740 0.5089 0.5016; 0.8299 0.7472 0.4973; 0.6702 0.6747 0.7489; 0.8406 0.9129 0.7451", "Zr": "0.1662 0.7432 0.9864; 0.3317 0.9990 0.0068; 0.5025 0.2542 0.9979; 0.3329 0.0001 0.4937; 0.4948 0.4256 0.7381; 0.3268 0.5084 0.4724; 0.6745 0.9893 0.9959; 0.8331 0.4200 0.2475", "Li": "0.3276 0.1671 0.7451; 0.3374 0.6788 0.2456; 0.3332 0.6696 0.7405; 0.6611 0.6732 0.2501", "N": "0.9990 0.0010 0.1914; 0.1607 0.2479 0.1905; 0.9975 0.1656 0.4415; 0.1461 0.4127 0.4344; 0.9980 0.0048 0.6898; 0.1556 0.2545 0.6917; 0.9995 0.1663 0.9413; 0.1678 0.4165 0.9415; 0.0084 0.5063 0.1838; 0.1582 0.7572 0.1819; 0.0002 0.6653 0.4417; 0.1522 0.9142 0.4415; 0.9973 0.5006 0.6923; 0.1532 0.7546 0.6995; 0.9875 0.6551 0.9349; 0.1589 0.9250 0.9347; 0.3306 0.0045 0.2118; 0.5027 0.2454 0.1996; 0.3317 0.1828 0.4449; 0.5143 0.4150 0.4468; 0.3330 0.9897 0.6883; 0.5123 0.2499 0.6959; 0.3274 0.1709 0.9526; 0.4980 0.4273 0.9416; 0.3326 0.4862 0.2049; 0.5012 0.7604 0.1842; 0.3309 0.6844 0.4489; 0.5134 0.9160 0.4423; 0.3172 0.4923 0.6702; 0.5111 0.7501 0.6885; 0.3414 0.6565 0.9459; 0.4988 0.9100 0.9328; 0.6707 0.0012 0.1952; 0.8335 0.2411 0.1905; 0.6693 0.1649 0.4468; 0.8322 0.4152 0.4478; 0.6712 0.9985 0.6964; 0.8350 0.2508 0.6935; 0.6783 0.1655 0.9379; 0.8323 0.4135 0.9441; 0.6595 0.4899 0.1830; 0.8418 0.7519 0.1912; 0.6692 0.6660 0.4442; 0.8340 0.9157 0.4418; 0.6793 0.5067 0.6922; 0.8353 0.7519 0.6876; 0.6707 0.6676 0.9389; 0.8489 0.9067 0.9363"}}, "run_times": ["one phase's search with PET-MAD, and its r²SCAN+rVV10 relaxations in our DFT code, 2 runs (96 atoms): 180 to 233 s each on 4 vCPUs (AMD EPYC).", "r²SCAN+rVV10 relaxations and responses to fields and strains, for 1 phase, in our DFT code (96 atoms): 5,682 s on 16 vCPUs (Intel Xeon).", "the phases relaxed again in r²SCAN, in our DFT code, with steps from PET-MAD (96 atoms): 71 s on 8 vCPUs (Intel Xeon).", "r²SCAN relaxations and responses to fields and strains, for 1 phase, in our DFT code (96 atoms): 2,893 s on 16 vCPUs (Intel Xeon).", "the phases relaxed again in PBEsol, in our DFT code, with steps from PET-MAD (96 atoms): 77 s on 8 vCPUs (Intel Xeon).", "PBEsol relaxations and responses to fields and strains, for 1 phase, in our DFT code (96 atoms): 3,537 s on 16 vCPUs (Intel Xeon).", "the phases relaxed again in LDA, in our DFT code, with steps from PET-MAD (96 atoms): 107 s on 8 vCPUs (Intel Xeon).", "LDA relaxations and responses to fields and strains, for 1 phase, in our DFT code (96 atoms): 1,604 s on 16 vCPUs (AMD EPYC).", "HSE06 relaxations and responses to fields and strains, for 1 phase, in our DFT code (96 atoms): 225 s on one H100."]}